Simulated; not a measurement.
{"formula": "RhPd3B2", "space_group": "C2/m", "property": "relaxed structure and formation energy", "method": {"name": "r²SCAN", "program": "dft", "known_error": "On alloys and other crystals with few anions or none in our tests, it missed measured formation enthalpies by 0.05 eV per atom and volumes by 1.5% on average. Its competing phases and elements may have used any of our builds. Put on one zero, their energies agreed within 0.13 meV per atom in nine of ten, but about one magnetic run in fifty ended in another state."}, "notes": ["A learned potential took the relaxation's first steps, and DFT finished it. No distortion of lower symmetry was looked for, except any that an order of spins or orbitals brings, so the crystal may be unstable against one.", "The hull is built from a list of measured and predicted phases of these elements, in the same method. Most of those were relaxed by a learned potential and then loosely by DFT, which in a few left the potential's cell as it was.", "In our tests the cohesive energies of 22 transition metals missed by 0.4 eV per atom on average, and a compound carries its elements' errors in proportion.", "The states at the Fermi level are averaged over about 0.1 eV.", "A label such as Pd1 counts that element's sites, in the structure's order.", "The formation energy is relative to fcc Rh, fcc Pd (ferromagnetic in r²SCAN, unlike the real metal; the moments lower that metal by about 10 meV per Pd atom) and α-rhombohedral B.", "Our list of phases has no other structure of this formula, so none was compared."], "structure": {"cell": {"a": 12.411, "b": 3.25, "c": 8.366, "beta": 117.44}, "sites": [["Rh", "4i", 0.0733, 0, 0.1808], ["Pd", "4i", 0.1753, 0, 0.5462], ["Pd", "4i", 0.2886, 0, 0.9103], ["Pd", "4i", 0.4384, 0, 0.2924], ["B", "4i", 0.1108, 0, 0.9214], ["B", "4i", 0.3709, 0, 0.6486]], "relaxed_in": "r²SCAN", "before_relaxation": {"source": "a calculated one from the Alexandria database", "space_group": "C2/m", "cell": {"a": 12.598, "b": 3.224, "c": 8.549, "beta": 118.19}, "sites": [["Rh", "4i", 0.0732, 0, 0.1805], ["Pd", "4i", 0.1752, 0, 0.5465], ["Pd", "4i", 0.288, 0, 0.9095], ["Pd", "4i", 0.4395, 0, 0.2933], ["B", "4i", 0.1107, 0, 0.9195], ["B", "4i", 0.3704, 0, 0.6471]]}}, "values": {"formation_energy_eV_per_atom": -0.284, "energy_above_hull_meV_per_atom": 38, "cohesive_energy_eV_per_atom": 5.3, "band_gap_eV": 0.0, "states_at_fermi_level_per_eV_per_atom": 0.28, "unenhanced_sommerfeld_coefficient_mJ_per_K2_per_mol_of_atoms": 0.66, "density_g_per_cm3": 9.84, "volume_Å3_per_atom": 12.48, "magnetic_order": "none", "dimensions_of_bonding": 3, "is_polar": false, "nearest_neighbours_Å": {"Rh–B": 2.04, "Pd–B": 2.14}, "neighbours": {"Rh": "4 B (1 at 2.04, 2 at 2.06 and 1 at 2.42 Å), 5 Pd (2 at 2.71, 1 at 2.72 and 2 at 2.78 Å) and 1 Rh at 2.72 Å", "Pd1": "3 B (1 at 2.17 and 2 at 2.18 Å), 5 Pd (1 at 2.70, 2 at 2.83 and 2 at 2.87 Å) and 1 Rh at 2.72 Å", "Pd2": "3 B (2 at 2.14 and 1 at 2.25 Å), 6 Pd at 2.67 to 3.01 Å and 2 Rh at 2.71 Å [1 more B at 2.81 Å]", "Pd3": "3 B (1 at 2.18 and 2 at 2.28 Å), 2 Rh at 2.78 Å and 8 Pd at 2.86 to 3.17 Å", "B1": "2 Rh at 2.04 and 2.42 Å and 5 Pd (2 at 2.14, 1 at 2.25 and 2 at 2.28 Å)", "B2": "2 Rh at 2.06 Å and 4 Pd (1 at 2.17 and 3 at 2.18 Å) [BRh₂Pd₄ octahedron, angles 80 to 104°]"}, "lowest_mixture_of_other_formulas": [{"formula": "Pd3B", "space_group": "Pnma", "share_of_atoms": 0.667, "formation_energy_eV_per_atom": -0.266, "structure_is_from": "the Materials Project"}, {"formula": "RhB", "space_group": "P6_3/mmc", "share_of_atoms": 0.333, "formation_energy_eV_per_atom": -0.435, "structure_is_from": "the Materials Project"}], "energy_above_that_mixture_meV_per_atom": 38}, "notes_on_the_results": {"notes": ["No lower state came from starting with parallel or opposed spins.", "Its electrons could fill whole bands, but these overlap the next by at least 1.06 eV."]}, "run_times": {"relaxation_and_ground_state": ["The learned potential PET-MAD, first guess at the structure, which DFT may not use (12 atoms): 11 s on 4 vCPUs (AMD EPYC).", "r²SCAN single point, 4 runs (12 atoms): from 17 s (288 k-points, light settings) to 31 s (240 k-points, light settings) on 4 vCPUs (Intel Xeon), summing to 93 s.", "r²SCAN single point, 9 runs: from 5 s (12 atoms, 240 k-points, spin-polarised, light settings) to 49 s (24 atoms, 144 k-points, spin-polarised, light settings) on 16 vCPUs, summing to 3.0 min.", "r²SCAN relaxation, 2 runs (12 atoms): 15 s (288 k-points, 6 steps) and 26 s (675 k-points, 5 steps) on 16 vCPUs (Intel Xeon).", "r²SCAN single point with band energies (12 atoms, 288 k-points, bands at 424 k-points): 20 s on 16 vCPUs (AMD EPYC).", "Together these used 70 vCPU-minutes."]}}